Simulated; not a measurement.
{"formula": "CoPt8", "space_group": "I4/mmm", "property": "magnetic ground state among collinear orders", "method": {"name": "r²SCAN", "program": "dft", "known_error": "On metals of V to Ni other than oxides and halides in our tests, it told rightly whether a magnet has a net moment or is an antiferromagnet in 82 of 96, made strong magnets' net moments 14% too large on average, and gave moments to 13 of 22 that have no magnetic order. Its competing phases and elements may have used one too. Put on one zero, their energies agreed within 0.13 meV per atom in nine of ten, but about one magnetic run in fifty ended in another state."}, "notes": ["The moments are spins alone, and a site's is that within a sphere whose radius is about 0.4 of its atom's shortest bond.", "A label such as Pt1 counts that element's sites, in the structure's order.", "The values with spin–orbit coupling rest on a further run, with no atom moved and the spins started along c. All the others leave it out.", "Moments that are too large can reverse the polarisation's sign, as they do in iron.", "In our tests r²SCAN made most magnetic metals' net moments too large, a few by over half. A weak moment can be several times too large, and even a large one may not be real."], "caution": "Some of these results are doubtful; see the notes after them.", "values": {"magnetic_order": "ferromagnetic", "kind_of_order_is_decided_in_this_method": true, "net_moment_μB_per_formula_unit": 4.32, "magnetisation_T": 0.37, "site_moments_μB": {"Co": 2.35, "Pt1": 0.28, "Pt2": 0.25}, "spin_polarisation_at_fermi_level_percent": -16, "with_spin_orbit": {"sizes_of_spin_moments_μB": {"Co": 2.3, "Pt": 0.15}, "net_spin_moment_μB_per_formula_unit": 3.37}, "without_it_on_the_same_k_points": {"sizes_of_spin_moments_μB": {"Co": 2.32, "Pt": 0.22}, "net_spin_moment_μB_per_formula_unit": 3.93}, "list_of_orders": [{"order": "parallel spins", "energy_meV_per_magnetic_atom": 0}, {"order": "spins opposed in none of the Co–Co pairs at 3.91 Å and 1/4 at 6.18 Å", "energy_meV_per_magnetic_atom": 9.3}, {"order": "spins opposed in none of the Co–Co pairs at 3.91 Å and half at 6.18 Å", "energy_meV_per_magnetic_atom": 19.3}, {"order": "spins opposed in none of the Co–Co pairs at 3.91 Å and all at 6.18 Å", "energy_meV_per_magnetic_atom": 19.7}, {"order": "spins opposed in all of the Co–Co pairs at 3.91 Å and half at 6.18 Å", "energy_meV_per_magnetic_atom": 53}]}, "structure": {"cell": {"a": 8.303, "c": 3.902}, "sites": [["Co", "2a", 0, 0, 0], ["Pt", "8h", 0.3375, 0.3375, 0], ["Pt", "8i", 0.3289, 0, 0]], "relaxed_in": "r²SCAN", "starting_structure": "a calculated one from the Open Quantum Materials Database"}, "ground_state": {"method": "r²SCAN", "program": "dft", "energy_above_hull_meV_per_atom": 0}, "notes_on_the_results": {"notes": ["By their coarse meshes of k-points, the list's energies can be several meV off.", "The polarisation is averaged over about 0.1 eV, and is negative since it favours the minority spin.", "This is the lowest state found from six collinear starts. The list's distances and energies, per Co, are from rougher runs with fewer k-points, on the structure relaxed from parallel spins. With the full k-points, and relaxed only where that promised a gain, the best other state of short period lies 18.1 meV per Co higher. An order that turns over less often, as with two layers up and two down, lies closer to parallel spins, at +12.2 meV per Co with the full k-points, but isn't counted as the best other state. The list leaves out the state without moments, which lies at +1255."]}}